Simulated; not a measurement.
{"formula": "SnNbS2", "space_group": "P6_3/mmc", "property": "vacancy", "of": {"defect": "Sn vacancy", "charge": 0}, "method": {"name": "r²SCAN supercell, relaxed in a fixed cell", "program": "dft", "known_error": "In 25 pure metals the vacancy's energy was 0.3 eV from the measured one on average and up to 1.1 eV off; no alloy or metallic compound was checked, and of magnetic compounds only two oxides, whose O vacancies were 0.3 and 0.9 eV too high."}, "notes": ["It is in a supercell of 72 atoms that repeats every 10.0 Å.", "In the compound the chemical potential of Sn is at most its element's, and wherever it is lower, the vacancy costs less by as much.", "The values leave out spin–orbit coupling."], "caution": "Some of these results are doubtful; see the notes after them.", "structure": {"cell": {"a": 3.345, "c": 17.426}, "sites": [["Sn", "2a", 0, 0, 0], ["Nb", "2c", "1/3", "2/3", 0.25], ["S", "4e", 0, 0, 0.161]], "relaxed_in": "r²SCAN", "starting_structure": "a measured one from the Crystallography Open Database"}, "values": {"formation_energy_with_its_atom_put_in_its_element_eV": 0.57, "the_same_with_no_atom_moved_eV": 0.58, "element_as": "grey Sn (space group Fd-3m)", "change_of_net_moment_muB": 0.0}, "ground_state": {"method": "r²SCAN", "program": "dft", "energy_above_hull_meV_per_atom": 0, "magnetic_order": "none"}, "notes_on_the_results": {"notes": ["The energy with no atom moved is rough, since it adds the gain by relaxing as found on the relaxation's coarser k-points.", "Relaxing moves the nearest atoms: 2 S by 0.02 Å inwards; 6 Sn by 0.01 Å inwards.", "The final run's finer k-points raised the vacancy's energy by 0.36 eV, which is included. A learned potential (PET-OMat) gave DFT its first guess, and found no other low minimum by pushing the atoms around this vacancy."]}, "run_times": {"this_property": ["The learned potential PET-OMat, relaxations of a supercell with a vacancy (71 atoms, 1 defect position): 46 s on 16 vCPUs (AMD EPYC).", "r²SCAN relaxation in a fixed cell, 2 runs (18 k-points, 4 steps): 35 s (72 atoms) and 40 s (71 atoms) on 16 vCPUs (AMD EPYC).", "r²SCAN single point, 4 runs (71 atoms): from 23 s (18 k-points) to 80 s (18 k-points, spin-polarised) on 16 vCPUs (AMD EPYC), summing to 3.6 min.", "r²SCAN single point, 2 runs (8 atoms): 8 s (162 k-points) and 17 s (1,296 k-points) on 4 vCPUs (AMD EPYC).", "Together these used 92 vCPU-minutes.", "Its runs, timed or not, include those on the perfect crystal, but not any shared ones behind its element's energy."]}}